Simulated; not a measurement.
{"formula": "NbFeRhPt", "space_group": "Pmmm", "property": "magnetocrystalline anisotropy and orbital moments", "method": {"name": "r²SCAN with spin–orbit coupling, in the projected form, by second variation, summed by tetrahedra", "program": "dft", "known_error": "On 20 ferromagnetic metals in our tests, given their measured structures and orders, it had the measured easy direction for 16 and the anisotropy constant within a factor of two for 10, but another order can reverse its sign. r²SCAN has no unique form for spins that can tilt. On 60 random magnets with small cells, in the DFT code but with smearing, older PAW data and coarser k-meshes, the spin–orbit part in its multicollinear form, which we trust less, differed from the projected form's by a median of 21%, and had the other sign for 6. In the projected form, second variation came within 10% of self-consistent runs for 56 of the 58 of those that had both."}, "notes": ["The anisotropy field is 2K/M, the magnetic hardness is √(K/μ₀M²), and the bound on the energy product is for a coercivity as large as that field.", "With so heavy an element, second variation can be a third off a self-consistent result.", "The anisotropy is for 0 K, and includes the dipolar energy. We haven't tested the orbital moments against measurements.", "The remaining notes are on the crystal's structure and ground state.", "r²SCAN puts the magnetic metals Cr, Fe and Co too low in energy beside many of their compounds, so one that has been made can seem unstable, most of all where that element is among its competing phases.", "r²SCAN can give a metal moments that are too large, or that the real one lacks, and can choose the wrong order."], "values": {"anisotropy_constant_MJ_per_m3": 2.16, "anisotropy_energy_meV_per_magnetic_atom": 0.78, "easy_axis": "b", "hard_axis": "c", "direction_is_clear_of_the_k_point_error": true, "anisotropy_field_T": 14, "magnetic_hardness_parameter": 4.34, "bound_on_the_energy_product_kJ_per_m3": 29, "spin_magnetisation_T": 0.38, "orbital_moments_μB": {"spins along b": {"Nb": -0.014, "Fe": 0.06, "Pt": 0.017}, "spins along a": {"Nb": -0.026, "Fe": 0.053, "Pt": 0.015}}}, "structure": {"cell": {"a": 3.825, "b": 3.836, "c": 3.955}, "sites": [["Nb", "1a", 0, 0, 0], ["Fe", "1d", 0.5, 0, 0.5], ["Rh", "1f", 0.5, 0.5, 0], ["Pt", "1g", 0, 0.5, 0.5]], "relaxed_in": "r²SCAN", "starting_structure": "a calculated one from the Alexandria database"}, "ground_state": {"method": "r²SCAN", "program": "dft", "energy_above_hull_meV_per_atom": 27, "magnetic_order": "ferrimagnetic"}, "notes_on_the_results": {"notes": ["Spin–orbit coupling is added to the collinear state by second variation. In r²SCAN the spin moments within atomic spheres are Nb −0.60, Fe 2.74, Rh 0.10, Pt 0.05 μB. The magnetic atoms are taken to be those of Fe.", "The easiest direction is b. Spins along a cost 0.78 meV per magnetic atom more, and along c, the hardest, 0.84. The barrier between the first two is K = 2.16 MJ/m³, to within about 0.13 from the k-points and how they are summed.", "In meV per magnetic atom, the energy along a less that along b is made of +0.76 from spin–orbit coupling in second variation with smearing, +0.00 from removing the smearing and +0.03 from the dipolar fields between the atoms (without a sample's shape). Half the change in each element's spin–orbit energy is Nb −0.16, Fe +0.14, Rh −0.19, Pt +0.78. That splits what two elements cause together equally between them, and would add up to the first part if second order were exact.", "Orbital moments are means over a site's atoms, projected on orthogonalised (Löwdin) atomic orbitals, in second variation, and positive where parallel to the atom's spin.", "The dipolar part is summed over the spin density of the run without spin–orbit coupling. It leaves out each atom's field on itself, taking an atom to be all the points that lie nearest to it.", "In its projected form, r²SCAN sees the spin density only along the direction that is being tested, so a tilt of the spins away from that direction has no exchange field.", "The finest k-mesh has 18,522 points. The directions' energies are summed on it by tetrahedra, which have no smearing but converge more slowly with the k-mesh. The density, the spin and orbital moments and the elements' shares have a Gaussian smearing of 0.1 eV. The PAW data and the cutoff, of 627 eV, are the defaults of the DFT code."]}, "run_times": {"this_property": ["r²SCAN single point (4 atoms, 686 k-points, spin-polarised): 18 s on 4 vCPUs (Intel Xeon).", "NumPy and SciPy, dipolar sum over the spin density: 1 s on 4 vCPUs (Intel Xeon).", "r²SCAN single point with force-theorem magnetic anisotropy, continued from the converged state, 2 runs (4 atoms, 686 k-points, spin-polarised): 2.2 min (5,488-point k-mesh for the non-self-consistent bands) and 5.5 min (18,522-point k-mesh for the non-self-consistent bands) on 4 vCPUs (Intel Xeon).", "Together these used 32 vCPU-minutes."]}}